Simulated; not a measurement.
{"formula": "ZrTa(PO4)3", "space_group": "R3c", "property": "dielectric response", "method": {"name": "r²SCAN perturbation theory, at 0 K", "program": "dft", "known_error": "In our tests against measurements, in r²SCAN, electronic permittivities under 5, in transition metals' compounds, were typically 10% off (4 crystals), and static ones under 20 were 4% off (85, mostly measured at room temperature)."}, "notes": ["The indices and the reflectance, at normal incidence, hold well below the gap and above the vibrations, and the polarisability is by Clausius and Mossotti's relation. A single permittivity is a mean over directions, and the single index and the reflectance follow from the mean electronic permittivity. The principal indices are listed lowest first, and the birefringence is their spread.", "Tensors have x along a and y in the plane of a and b, and a Born tensor is that of the atom at its site's listed position, with a row for each direction of the field. An element's sites are numbered in the structure's order.", "The listed frequencies are harmonic, at Γ and transverse, with each degenerate set given once. Stability away from Γ wasn't calculated.", "The static permittivity is for a cell that keeps its shape, so it leaves out any part from a piezoelectric strain.", "The values leave out spin–orbit coupling.", "The remaining notes are on the crystal's structure and ground state.", "In a wide-gap oxide of Ti, V, Nb, Ta, Mo or W, the gap in r²SCAN is typically 0 to 15% below the measured edge of absorption, by our tests.", "With spin–orbit coupling a gap in r²SCAN is usually too narrow, so it needn't be nearer the real one than the gap without."], "values": {"static_permittivity": 9.39, "electronic_permittivity": 2.97, "ionic_permittivity": 6.42, "refractive_index": 1.72, "principal_refractive_indices": [1.703, 1.735, 1.735], "birefringence": 0.031, "reflectance_below_the_gap": 0.071, "electronic_polarisability_Å3_per_formula_unit": 23.9, "static_permittivity_tensor": [[9.53, 0, 0], [0, 9.53, 0], [0, 0, 9.11]], "electronic_permittivity_tensor": [[3.01, 0, 0], [0, 3.01, 0], [0, 0, 2.9]], "born_charges_e": [{"site": "Zr", "mean": 5.69, "tensor": [[5.83, 0.1, 0], [-0.1, 5.83, 0], [0, 0, 5.41]]}, {"site": "Ta", "mean": 6.85, "tensor": [[6.87, -0.36, 0], [0.36, 6.87, 0], [0, 0, 6.83]]}, {"site": "P", "mean": 4.62, "tensor": [[4.38, 0.23, -0.31], [0.11, 5.13, 0.61], [-0.95, 0.97, 4.34]]}, {"site": "O1", "mean": -2.03, "tensor": [[-1.6, 0.68, 0.69], [0.65, -2.08, -1.11], [0.48, -1.04, -2.4]]}, {"site": "O2", "mean": -2.38, "tensor": [[-1.41, 0.99, 0.52], [1.02, -3.9, -1.4], [0.67, -1.59, -1.82]]}, {"site": "O3", "mean": -2.19, "tensor": [[-1.54, -0.92, -0.47], [-0.95, -3.45, -0.92], [-0.7, -1.21, -1.57]]}, {"site": "O4", "mean": -2.21, "tensor": [[-1.43, -0.73, -0.72], [-0.74, -2.56, -1.58], [-0.64, -1.47, -2.63]]}], "infrared_active_frequencies_cm-1": [46, 106, 107, 123, 128, 140, 149, 160, 162, 168, 193, 204, 233, 244, 246, 266, 287, 305, 306, 314, 319, 352, 375, 407, 413, 413, 433, 436, 552, 558, 566, 577, 591, 594, 630, 631, 650, 927, 937, 950, 987, 1017, 1084, 1088, 1093, 1111, 1118, 1121, 1234], "permittivity_that_each_adds": [0.03, 0.04, 0.01, 0.03, 0.02, 0.01, 0.09, 0.07, 0.12, 0.03, 0.12, 0.21, 0.05, 0.31, 0.67, 0.11, 0.22, 0.03, 2.12, 0.76, 0.04, 0.0, 0.05, 0.0, 0.01, 0.0, 0.0, 0.0, 0.0, 0.0, 0.0, 0.01, 0.0, 0.0, 0.0, 0.04, 0.0, 0.45, 0.23, 0.0, 0.11, 0.05, 0.03, 0.15, 0.11, 0.02, 0.0, 0.03, 0.02], "other_optical_frequencies_cm-1": [57, 130, 167, 190, 238, 250, 309, 371, 433, 442, 569, 593, 653, 1003, 1102, 1209, 1289], "highest_polar_longitudinal_frequency_cm-1": 1270}, "structure": {"cell": {"a": 8.803, "c": 22.515}, "sites": [["Zr", "6a", 0, 0, -0.0003], ["Ta", "6a", 0, 0, 0.2171], ["P", "18b", 0.0585, 0.3797, 0.2767], ["O", "18b", 0.0198, 0.1953, 0.5556], ["O", "18b", 0.047, 0.1998, 0.2671], ["O", "18b", 0.1411, 0.458, 0.6201], ["O", "18b", 0.1759, 0.466, 0.3317]], "relaxed_in": "r²SCAN", "starting_structure": "a guess, made by putting other elements into another crystal's structure, and relaxing or resizing it with learned potentials"}, "ground_state": {"method": "r²SCAN", "program": "dft", "energy_above_hull_meV_per_atom": 0, "magnetic_order": "none"}, "notes_on_the_results": {"notes": ["Of the 6.42 that the ions add to the mean permittivity, 2.12 comes from the vibration at 306 cm⁻¹ (kinetic energy 78% O and 11% Zr), 0.76 from that at 314 cm⁻¹ (88% O) and 0.67 from that at 246 cm⁻¹ (73% O, 13% Zr and 11% Ta). The lowest vibration that adds 0.1 or more is at 162 cm⁻¹ (71% O and 22% P), and adds 0.12. The polar vibrations' mean frequency, weighted by what each adds and taken over inverse squares, is 284 cm⁻¹. That leaves out those under 123 cm⁻¹, which together add only 0.08.", "The lowest optical vibration's kinetic energy is 88% O, and the highest one's 66% O and 34% P."]}, "run_times": {"this_property": ["r²SCAN DFPT Γ-point phonons, permittivity and Born charges with their ground state (34 atoms, 25 k-points, further k-points of its own for the field's response): 94 s on 16 vCPUs (Intel Xeon)."]}}